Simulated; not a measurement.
{"formula": "Rb2MnCl6", "space_group": "Fm-3m", "property": "effective masses", "method": {"name": "r²SCAN+U+rVV10 without spin–orbit coupling or phonons, as the bare bands' conductivity masses, averaged over each edge's carriers at 300 K", "program": "The DFT code and BoltzTraP2 26.3.1", "known_error": "We have no test on magnets, whose masses depend strongly on the functional and the U."}, "notes": ["The distance to the next band is the least at one k-point, among the states within 0.1 eV of the edge.", "The masses are averaged over magnetic domains.", "The moments are held in their order, which a real crystal may have lost at 300 K. Another order, even of nearly the same energy, can halve or double a heavy mass.", "These masses can depend strongly on the U, and with the same U two codes differed by a quarter in one of our tests. Real carriers in such a crystal may hop as small polarons, which are left out.", "The remaining notes are on the crystal's structure and ground state.", "In our tests on five chlorides and bromides, the gap in r²SCAN with a U was up to 1.5 eV too narrow.", "r²SCAN+U+rVV10 can choose the wrong magnetic order, or give one to a crystal that really has none."], "caution": "Some of these results are doubtful; see the notes after them.", "structure": {"cell": {"a": 9.758}, "sites": [["Rb", "8c", 0.25, 0.25, 0.25], ["Mn", "4a", 0, 0, 0], ["Cl", "24e", 0.235, 0, 0]], "relaxed_in": "r²SCAN+U+rVV10 (U = 1.7 eV on Mn)", "starting_structure": "a measured one from the Crystallography Open Database"}, "values": {"electron_mass_mₑ": 1.3, "electron_density_of_states_mass_mₑ": 1.4, "effective_density_of_conduction_states_at_300_K_per_cm3": 4e+19, "distance_to_the_next_conduction_band_of_its_spin_eV": 0.29, "hole_mass_mₑ": 2.0, "hole_density_of_states_mass_mₑ": 7.1, "effective_density_of_valence_states_at_300_K_per_cm3": 4.8e+20, "distance_to_the_next_valence_band_of_its_spin_eV": 0.0}, "ground_state": {"method": "r²SCAN+U+rVV10", "program": "dft", "energy_above_hull_meV_per_atom": 0, "magnetic_order": "antiferromagnetic"}, "notes_on_the_results": {"notes": ["Three bands of one spin meet at the valence top.", "The gap of these bands, 1.11 eV, is well under HSE06's, 2.02, but HSE06 can overstate the gaps of such compounds, so either may be the nearer.", "The magnetic cell is twice as large as the crystal's primitive cell. That folds the bands, so the next band can be the same one, brought from another wavevector."]}, "run_times": {"this_property": ["r²SCAN+U+rVV10 single point with band energies, 7 runs (18 atoms, 108 k-points, spin-polarised): from 11 s (bands at 1 k-point) to 50 s (bands at 320 k-points) on 16 vCPUs (AMD EPYC), summing to 3.3 min.", "BoltzTraP2, band interpolation and Boltzmann transport (18 atoms, 24 bands, 388 irreducible k-points): 9 s on 4 vCPUs (AMD EPYC).", "Together these used 54 vCPU-minutes."]}}